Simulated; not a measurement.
{"formula": "YIrAl4", "space_group": "Pmma", "property": "electric field gradients and quadrupole couplings", "method": {"name": "r²SCAN", "program": "dft", "known_error": "These runs use's own PAW data, which differ from the ground state's."}, "notes": ["The gradients are for atoms at rest. Vzz is the tensor's principal value of largest size. A coupling is the size of eQVzz/h, for the isotope's tabulated quadrupole moment Q (Stone, IAEA, INDC(NDS)-0833, 2021). A site's number counts its element's sites in the structure's order.", "Spin–orbit coupling is left out, which can move the gradients at and beside Ir. In our tests it moved some heavy elements' by next to nothing, and Bi's in Bi₂Se₃ by over half."], "caution": "Some of these results are doubtful; see the notes after them.", "structure": {"cell": {"a": 7.76, "b": 4.092, "c": 6.841}, "sites": [["Y", "2e", 0.25, 0, 0.3769], ["Ir", "2e", 0.25, 0, 0.8002], ["Al", "2a", 0, 0, 0], ["Al", "2f", 0.25, 0.5, 0.0438], ["Al", "4j", 0.0643, 0.5, 0.6903]], "relaxed_in": "r²SCAN", "starting_structure": "a calculated one from the Alexandria database"}, "values": {"sites": {"Y": {"Vzz_1e21_V_per_m2": 6.1, "asymmetry": 0.9}, "Ir": {"Vzz_1e21_V_per_m2": -13.2, "asymmetry": 0.13, "Vzz_axis": "along b", "isotope": "191Ir", "quadrupole_coupling_size_MHz": 259, "highest_NQR_line_MHz": 130}, "Al1": {"Vzz_1e21_V_per_m2": -6.07, "asymmetry": 0.11, "isotope": "27Al", "quadrupole_coupling_size_MHz": 21.5, "highest_NQR_line_MHz": 6.43}, "Al2": {"Vzz_1e21_V_per_m2": 1.73, "asymmetry": 0.51, "isotope": "27Al", "quadrupole_coupling_size_MHz": 6.14, "highest_NQR_line_MHz": 1.76}, "Al3": {"Vzz_1e21_V_per_m2": 2.05, "asymmetry": 0.5, "isotope": "27Al", "quadrupole_coupling_size_MHz": 7.27, "highest_NQR_line_MHz": 2.09}}}, "ground_state": {"method": "r²SCAN", "program": "dft", "energy_above_hull_meV_per_atom": 99, "magnetic_order": "none"}, "notes_on_the_results": {"notes": ["By Löwdin's projections in the DFT code, Ir's d orbitals hold 8.20 electrons, and dxy + dx²−y² − (dxz + dyz)/2 − dz² is +0.01, with z along the axis of Vzz. These counts move charge from anions to cations, so they compare only between sites with like neighbours, and to about 0.03 electron. A positive imbalance makes Vzz more positive, but uneven p orbitals, which aren't counted, often outweigh it.", "The gradient at Ir is less sure than the known error says.", "At Y, Al1, Al2 and Al3, a coarser mesh of k-points may change the gradient by up to a quarter, or by 0.04 × 10²¹ V/m² where it is small.", "Where the asymmetry is near 1, Vzz's sign and axis say little."]}, "run_times": {"this_property": ["r²SCAN single point with electric field gradients (12 atoms, 896 k-points): 38 s on 4 vCPUs (Intel Xeon).", "r²SCAN single point with electric field gradients on a coarser k-mesh as a check (12 atoms, 420 k-points): 58 s on 4 vCPUs (Intel Xeon).", "r²SCAN single point (12 atoms, 420 k-points): 10 s on 16 vCPUs (Intel Xeon).", "Together these used 9.1 vCPU-minutes."]}}